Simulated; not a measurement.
{"formula": "La4Ti3O12", "space_group": "R-3", "property": "Raman spectrum", "method": {"name": "harmonic modes at Γ, from force constants, Born charges and Raman tensors by perturbation theory in r²SCAN, with Placzek's formula for a powder's areas at 532 nm and 300 K, off resonance", "program": "The DFT code, with our own scripts for the modes, their symmetries and their areas", "known_error": "In our tests on 40 insulators, half of 110 measured Raman lines were met within 1.4%, and nine in ten within 7%; the line of largest area was the one that is measured strongest in 8 of 10 crystals (whose spectra we took from memory), and no efficiency was set against a measured one."}, "notes": ["Strongest means of largest area. Widths aren't calculated, and a narrow line may stand taller.", "The remaining notes are on the crystal's structure and ground state.", "In a wide-gap oxide of Ti, V, Nb, Ta, Mo or W, the gap in r²SCAN is typically 0 to 15% below the measured edge of absorption, by our tests."], "values": {"lines_allowed_by_symmetry": 18, "strongest_line_cm-1": 695, "strongest_line_percent_of_area": 24, "strongest_line_efficiency_1e-9_per_cm_per_sr": 450, "total_efficiency_1e-9_per_cm_per_sr": 1900, "lines": [{"frequency_cm-1": 86, "symmetry": "Eg", "area_percent_of_strongest": 15, "kinetic_energy_and_motion": "O 55%, La 38%"}, {"frequency_cm-1": 110, "symmetry": "Ag", "area_percent_of_strongest": 1, "kinetic_energy_and_motion": "La 98%"}, {"frequency_cm-1": 125, "symmetry": "Ag", "area_percent_of_strongest": 49, "kinetic_energy_and_motion": "La 96%"}, {"frequency_cm-1": 133, "symmetry": "Eg", "area_percent_of_strongest": 14, "kinetic_energy_and_motion": "La 70%, O 28%"}, {"frequency_cm-1": 163, "symmetry": "Eg", "area_percent_of_strongest": 35, "kinetic_energy_and_motion": "La 79%, O 21%"}, {"frequency_cm-1": 232, "symmetry": "Eg", "area_percent_of_strongest": 24, "kinetic_energy_and_motion": "O 60%, Ti 29%"}, {"frequency_cm-1": 236, "symmetry": "Ag", "area_percent_of_strongest": 8, "kinetic_energy_and_motion": "O 60%, Ti 39%"}, {"frequency_cm-1": 268, "symmetry": "Ag", "area_percent_of_strongest": 29, "kinetic_energy_and_motion": "O 73%, Ti 26%"}, {"frequency_cm-1": 276, "symmetry": "Eg", "area_percent_of_strongest": 41, "kinetic_energy_and_motion": "O 87%"}, {"frequency_cm-1": 329, "symmetry": "Ag", "area_percent_of_strongest": 1, "kinetic_energy_and_motion": "O 93%"}, {"frequency_cm-1": 352, "symmetry": "Eg", "area_percent_of_strongest": 49, "kinetic_energy_and_motion": "O 74%, Ti 25%"}, {"frequency_cm-1": 418, "symmetry": "Ag", "area_percent_of_strongest": "<1", "kinetic_energy_and_motion": "O 98%"}, {"frequency_cm-1": 450, "symmetry": "Eg", "area_percent_of_strongest": 23, "kinetic_energy_and_motion": "O 99%"}, {"frequency_cm-1": 482, "symmetry": "Ag", "area_percent_of_strongest": 4, "kinetic_energy_and_motion": "O 87%"}, {"frequency_cm-1": 513, "symmetry": "Eg", "area_percent_of_strongest": 15, "kinetic_energy_and_motion": "O 98%; stretches Ti–O"}, {"frequency_cm-1": 535, "symmetry": "Eg", "area_percent_of_strongest": 9, "kinetic_energy_and_motion": "O 78%, Ti 22%; stretches Ti–O"}, {"frequency_cm-1": 695, "symmetry": "Ag", "area_percent_of_strongest": 100, "kinetic_energy_and_motion": "O 87%; stretches Ti–O"}, {"frequency_cm-1": 756, "symmetry": "Ag", "area_percent_of_strongest": "<1", "kinetic_energy_and_motion": "O 100%; stretches Ti–O"}], "optical_modes_by_where_symmetry_allows_them": {"Raman": "9Ag + 9Eg", "infrared": "9Au + 9Eu"}, "mean_electronic_permittivity": 5.5}, "structure": {"cell": {"a": 5.562, "c": 26.213}, "sites": [["La", "6c", 0, 0, 0.134], ["La", "6c", 0, 0, 0.2877], ["Ti", "3a", 0, 0, 0], ["Ti", "6c", 0, 0, 0.4245], ["O", "18f", -0.001, 0.4408, 0.2921], ["O", "18f", 0.0057, 0.5698, 0.8778]], "relaxed_in": "r²SCAN", "starting_structure": "a measured one from the Crystallography Open Database"}, "ground_state": {"method": "r²SCAN", "program": "dft", "energy_above_hull_meV_per_atom": 9, "magnetic_order": "none"}, "notes_on_the_results": {"notes": ["A separate calculation of its harmonic spectrum, by frozen waves, found no imaginary mode at its own wavevectors."]}, "run_times": {"this_property": ["r²SCAN DFPT Γ-point phonons, permittivity and Born charges with their ground state (19 atoms, 49 k-points, 49-point k-mesh for the density and further k-points of its own for the field's response): 32 s on 16 vCPUs (AMD EPYC).", "r²SCAN DFPT Raman tensors and χ⁽²⁾ with their ground state (19 atoms, 3×3×3 k-mesh, 4×4×4 k-mesh for the density and further k-points of its own for the field's response): 62 s on 16 vCPUs (AMD EPYC).", "Together these used 25 vCPU-minutes."]}}